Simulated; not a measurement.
{"formula": "NiAuSn6", "space_group": "R-3", "property": "optical response and colour of a metal", "method": {"name": "r²SCAN", "program": "dft", "known_error": "In our tests on 21 metals, its reflectance near 633 nm missed the measured one by 4 percentage points in the median, but by 19 to 28 in copper, TiN and AuAl₂, and in an earlier test by 38 in VN."}, "notes": ["The spectrum is that of independent particles, without local fields or spin–orbit coupling. The free electrons' damping isn't calculated, but taken as 0.1 eV. The transitions between bands are smeared by 0.1 eV, and their lifetimes, which would smooth peaks and dips, are left out.", "A reflectance is a flat surface's at normal incidence, and the colour is that of its mirror reflection in daylight. They and ε are means over polarisations. The film is free-standing and has that mean ε, and the sunlight is AM1.5G. The sphere is far smaller than the wavelength, and a value for a range is a mean over photon energy.", "The lowest plasmon is taken as the first energy at which ε₁ rises through zero with an ε₂ under 2, or under 5 if that zero is sharp. The strongest peak of energy loss can lie far higher. Over 8 eV ε₁ often grazes zero, so the plasmon can be many eV wide, and another zero could have counted. Its energy hasn't been tested against measurement.", "The remaining notes are on the crystal's structure and ground state.", "r²SCAN puts grey tin, the reference for Sn, about 0.1 eV per atom too far below white tin, the metal (against the real difference in Mehl et al., arXiv:2010.07168). So a metal's formation energy can be about 0.1 eV too high for each Sn atom, as our fit to measured intermetallics also finds, with a wide scatter. That changes its energy above the hull only where elemental Sn is a competing phase."], "values": {"unscreened_plasma_energy_of_free_electrons_eV": 5.51, "least_unscreened_plasma_energy_over_polarisations_eV": 5.4, "polarisation_of_plasmon_and_onset": "none, as they are those of the mean ε", "lowest_plasmon_eV": 13.2, "interband_onset_eV": null, "reflectance_percent": {"450 nm": 78, "550 nm": 78, "633 nm": 82, "650 nm": 82}, "permittivity_at_633_nm": {"ε1": -31, "ε2": 25}, "interband_ε2": {"0.5 eV": 129, "0.75 eV": 125, "1 eV": 101, "1.25 eV": 73, "1.5 eV": 52, "2 eV": 23, "3 eV": 10, "5 eV": 3.3}, "plasmonic_quality_−ε1/ε2_at_633_nm": 1.3, "colour_CIELAB": {"L*": 91, "a*": 1, "b*": 0, "C*": 2}, "sunlight_absorbed_by_an_opaque_piece_percent": 20, "daylight_through_a_10_nm_film_percent": 14, "width_of_hyperbolic_range_eV": 0.0, "absorption_of_a_small_sphere_in_water_um2_per_um3": {"400 to 700 nm": 7.7, "700 to 1350 nm": 1.7}, "mean_interband_ε2_from_800_to_2500_nm": 96}, "structure": {"cell": {"a": 6.415, "c": 16.162}, "sites": [["Ni", "3a", 0, 0, 0], ["Au", "3b", 0, 0, 0.5], ["Sn", "18f", 0.0317, 0.3981, 0.4149]], "relaxed_in": "r²SCAN", "starting_structure": "a calculated one from the Alexandria database"}, "ground_state": {"method": "r²SCAN", "program": "dft", "energy_above_hull_meV_per_atom": 119, "magnetic_order": "none"}, "notes_on_the_results": {"notes": ["The free electrons' plasma energy is 5.51 eV (5.4 across c and 5.7 along c). With the transitions between bands, the lowest plasmon lies at 13.20 eV, where the mean ε₁ rises through zero and ε₂, with the free electrons' part, is 0.58.", "The mean ε₂ of the transitions between bands is already over 1 at 0.3 eV, the lowest energy that is looked at, so no onset is given. A clear window, in which it stays under 1 just above the plasmon, is looked for only where the plasmon lies under 5 eV.", "The absorption of a small sphere of it in water has no strong, clear peak between 0.5 and 5 eV, but rises to 117 μm² per μm³ by 5 eV. The sphere's plasmon needs ε₁ near −3.5 and a small ε₂."]}, "run_times": {"this_property": ["r²SCAN single point with independent-particle optics (8 atoms, 7×7×7 k-mesh, 122 bands, k·p interpolation between the k-points): 3.4 min on 4 vCPUs (Intel Xeon)."]}}